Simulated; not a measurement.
{"formula": "K2Cu2NpSe4", "space_group": "C2/m", "property": "refractive index and optical absorption", "method": {"name": "r²SCAN+rVV10 by independent particles, moved to HSE06's gap, without excitons, local fields, phonons or spin–orbit coupling", "program": "dft", "known_error": "We have no test on magnets, and in our tests on 54 other crystals with direct gaps over 1.2 eV, it missed the refractive index measured below the gap by 3% on average."}, "notes": ["Spin–orbit coupling, which is left out, splits a partly filled f shell, and may change the gap and this spectrum markedly.", "The onsets share the error of HSE06's gap. We have no test on such magnets, and in our tests on four magnetic dioxides of actinides HSE06 missed the measured gap by 0.3 eV on average.", "The remaining notes are on the crystal's structure and ground state.", "A partly filled 5f shell has several states in r²SCAN, and a calculation can end in one that is up to 0.1 eV per atom above the lowest, with another gap and another ranking of the magnetic orders.", "The ground state's moments on neptunium are the spins alone, without the orbital moments that spin–orbit coupling brings. The real moments on neptunium, and their order, may be quite different, or they may vanish.", "r²SCAN puts the filled 5f levels of neptunium too high and the empty ones too low, so the real gap may be much wider than r²SCAN's.", "r²SCAN+rVV10 can choose the wrong magnetic order, or give one to a crystal that really has none."], "caution": "Some of these results are doubtful; see the notes after them.", "values": {"refractive_index_at_long_wavelengths": 2.59, "electronic_permittivity": 6.72, "refractive_index_at_589_nm": 2.97, "refractive_index_at_589_nm_by_polarisation": {"perpendicular to the ab plane": 2.5, "along b": 3.02, "along a": 3.34}, "birefringence_at_long_wavelengths": 0.437, "birefringence_at_589_nm": 0.845, "abbe_number": null, "onset_of_direct_absorption_at_1_per_μm_eV": 1.5, "onset_above_band_gap_eV": 0.29, "onset_of_direct_absorption_at_10_per_μm_eV": 1.98, "direct_absorption_at_589_nm_per_μm": 8.6, "efficiency_of_an_ideal_solar_cell_0.5_μm_thick_by_direct_absorption_percent": 23.2}, "structure": {"cell": {"a": 14.753, "b": 4.066, "c": 7.793, "beta": 109.86}, "sites": [["K", "4i", 0.1354, 0, 0.5627], ["Cu", "4i", 0.3174, 0, 0.0113], ["Np", "2a", 0, 0, 0], ["Se", "4i", 0.2011, 0, 0.1812], ["Se", "4i", 0.4788, 0, 0.2396]], "relaxed_in": "r²SCAN+rVV10", "starting_structure": "a calculated one from the Alexandria database"}, "ground_state": {"method": "r²SCAN+rVV10", "program": "dft", "energy_above_hull_meV_per_atom": 0, "magnetic_order": "antiferromagnetic", "kind_of_order_is_decided_in_this_method": false}, "notes_on_the_results": {"notes": ["Every transition is moved up by 0.80 eV, which makes the least direct gap 1.41 eV, as in HSE06. The band gap in HSE06 is 1.22 eV, and without phonons nothing is absorbed between the two.", "The transition across r²SCAN+rVV10's least direct gap is forbidden or nearly so: its Kane energy 2|p|²/m is under 0.01 eV. The first transition at that point whose mean Kane energy is 1 eV or more lies 1.90 eV higher.", "Some polarisation reaches 1 per μm at 1.47 eV, and at 1.87 eV all of them do, a spread of 0.40 eV. The first polarisation lies along b and the last along c, 90° apart. In between, the strongest absorption falls back to 1.4 per μm, at 1.73 eV.", "Up to 8 eV, the mean ε₂, smoothed by 0.1 eV, has peaks of 4.3 at 2.4 eV, 5.5 at 4.4 eV, 5.2 at 5.0 eV and 5.5 at 5.7 eV.", "Light of 589 nm lies above the direct gap, so the index there is the real part of a complex one, which we haven't tested and which can change fast with the wavelength. The mean index doesn't rise from 656 nm to 486, where it is 3.14 and 2.57, so it has no Abbe number.", "Sunlight (AM1.5G) offers 39.2 mA/cm² above the band gap of 1.22 eV, of which a film 500 nm thick on a mirror, with no reflection at its front, absorbs 27.6 by direct transitions. With only the radiative loss of a perfect absorber with that gap, a film's efficiency would be 23.2%. That is as uncertain as the absorption near the edge.", "The shift exceeds the gap that it corrects, so the strength of the absorption near the edge is uncertain. Where that absorption is strong, the index is uncertain too, even at long wavelengths. In a magnet one shift for all transitions is crude, and those within an ion's own shell, which colour many such crystals, are missing. With Np, spin–orbit coupling could lower the edge by anything from almost nothing to about 1.2 eV, and no value from this spectrum is corrected for that. If p, d or f levels of Np form a band edge, spin–orbit coupling mixes them, which can brighten a weak or forbidden transition, though not one that parity forbids, and can shrink the spread between polarisations. r²SCAN+rVV10 misplaces the f levels of Np, so the transitions from or to them are unreliable.", "The remaining notes are on the crystal's structure and ground state.", "The magnetic order is undecided, since the lowest states are too close to rank with confidence.", "The gap depends on the order: in r²SCAN+rVV10 and on the same k-points, another state, with a net moment of 3.0 μB per formula unit, has a gap that is 0.10 eV narrower."]}, "run_times": {"this_property": ["HSE06 single point with band energies, 2 runs (18 atoms, 18 k-points, bands at 9 k-points, spin-polarised): 31 to 36 min each on 16 vCPUs (Intel Xeon).", "PBEsol+U single point, 2 runs (18 atoms, 6 k-points, spin-polarised): 26 s to 5.1 min each on 4 vCPUs (Intel Xeon).", "PBEsol+U search for the lowest filling of the orbitals (18 atoms, 6 k-points, spin-polarised, light settings): 5.9 min on 4 vCPUs (Intel Xeon).", "r²SCAN+rVV10 single point with independent-particle optics, 2 runs (18 atoms, 100 k-points, spin-polarised): 1.8 min (1 k-point for the optics, 51 empty bands) and 70 min (105 empty bands, k·p interpolation between the k-points) on 16 vCPUs (Intel Xeon).", "Together these used 38 vCPU-hours."]}}